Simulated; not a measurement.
{"formula": "Na2Tl2B10O17", "space_group": "C2/c", "property": "Bader charges", "method": {"name": "r²SCAN, with Bader's analysis of the density", "program": "our DFT code", "known_error": "In our tests on over 100 crystals, our DFT code's and VASP's mean charges of an element differed by 0.01 e in the median, and by about 0.3 e at most, in perchlorates, where our DFT code's match a calculation with all the electrons."}, "notes": ["A Bader charge is not an oxidation state: in a salt it's usually smaller, and in an alloy it also counts how the atoms share the space.", "Our own script averages the atoms' charges, and gives any maximum of the density on a bond between two like atoms of a non-metal or metalloid to those atoms.", "The values leave out spin–orbit coupling.", "The remaining notes are on the crystal's structure and ground state.", "The gap in r²SCAN is typically 20 to 30% too narrow, by our tests.", "With spin–orbit coupling a gap in r²SCAN is usually too narrow, so it needn't be nearer the real one than the gap without."], "caution": "The crystal's structure or ground state is in some doubt; see the notes after the results.", "structure": {"cell": {"a": 21.852, "b": 6.469, "c": 10.936, "beta": 105.78}, "sites": [["Na", "8f", 0.2335, 0.0451, 0.1851], ["Tl", "8f", 0.0711, 0.1885, 0.0779], ["B", "8f", 0.0553, 0.3146, 0.7365], ["B", "8f", 0.1443, 0.3308, 0.6389], ["B", "8f", 0.1547, 0.1322, 0.8449], ["B", "8f", 0.1648, 0.2313, 0.4315], ["B", "8f", 0.1832, 0.4175, 0.0044], ["O", "4e", 0, 0.5991, 0.25], ["O", "8f", 0.0795, 0.3866, 0.6427], ["O", "8f", 0.0851, 0.1656, 0.8198], ["O", "8f", 0.1404, 0.1891, 0.5302], ["O", "8f", 0.1688, 0.0906, 0.3421], ["O", "8f", 0.1753, 0.4709, 0.1197], ["O", "8f", 0.1808, 0.2314, 0.7526], ["O", "8f", 0.1834, 0.213, 0.9758], ["O", "8f", 0.1872, 0.43, 0.4177]], "relaxed_in": "r²SCAN", "starting_structure": "a measured one from the Crystallography Open Database"}, "values": {"mean_charges_e": {"Na": 0.9, "Tl": 0.83, "B": 2.43, "O": -1.63}, "mean_basin_volumes_Å3": {"Na": 8.5, "Tl": 33.5, "B": 1.4, "O": 15.4}}, "ground_state": {"method": "r²SCAN", "program": "our DFT code", "energy_above_hull_meV_per_atom": 0, "magnetic_order": "none"}, "notes_on_the_results": {"notes": ["The basins leave out 3% of the cell, where the density is under 0.001 electrons per bohr³.", "The remaining notes are on the crystal's structure and ground state.", "The ground state's band edges weren't searched for again with spin–orbit coupling, so its gap with that may be too wide."]}, "run_times": {"this_property": ["Our DFT code, r²SCAN single point with Bader charges (62 atoms, 72 k-points): 59 s on 16 vCPUs (AMD EPYC)."]}}